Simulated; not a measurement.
{"formula": "Ca2SeS", "space_group": "P4/nmm", "property": "elastic stiffness", "method": {"name": "r²SCAN, from the stresses under strains of about 1% with the atoms relaxed, at 0 K", "program": "dft", "known_error": "In our tests of r²SCAN on semiconductors and insulators without moments, the bulk modulus was typically 6% from the measured one (167 crystals), and the shear modulus 4%, mostly too high (57)."}, "notes": ["The constants are the independent ones, in Voigt's notation, with x along a and y in the plane of a and b.", "The first three moduli are a polycrystal's, as Hill's means of Reuss's and Voigt's bounds, and they give the sound speeds and the Debye temperature. The hydrostatic bulk modulus is a single crystal's, in the limit of zero pressure. The minimum conductivity is Cahill's estimate of what vibrations alone would carry in the same solid fully disordered, at high temperature, and isn't the crystal's.", "An elastically stable crystal can still have unstable vibrations.", "The remaining notes are on the crystal's structure and ground state.", "The gap in r²SCAN is typically 20 to 30% too narrow, by our tests."], "values": {"bulk_modulus_GPa": 56.0, "shear_modulus_GPa": 39.3, "young_modulus_GPa": 95.5, "poisson_ratio": 0.22, "elastically_stable": true, "elastic_constants_GPa": {"C11": 106, "C12": 40.5, "C13": 21.6, "C33": 125, "C44": 32.6, "C66": 51.7}, "density_g_per_cm3": 3.22, "hydrostatic_bulk_modulus_GPa": 56.0, "bulk_modulus_bounds_GPa": [56.0, 56.0], "shear_modulus_bounds_GPa": [38.2, 40.3], "universal_anisotropy_index": 0.26, "bulk_over_shear_modulus": 1.43, "young_moduli_along_x_y_z_GPa": [88.8, 88.8, 119], "linear_compressibilities_along_x_y_z_per_TPa": [5.96, 5.96, 5.93], "longitudinal_sound_speed_km_per_s": 5.8, "transverse_sound_speed_km_per_s": 3.49, "mean_sound_speed_km_per_s": 3.86, "debye_temperature_K": 395, "minimum_lattice_thermal_conductivity_W_per_m_K": 0.84}, "structure": {"origin_choice": 2, "cell": {"a": 4.117, "c": 11.626}, "sites": [["Ca", "2c", 0.25, 0.25, 0.1198], ["Ca", "2c", 0.25, 0.25, 0.6309], ["Se", "2c", 0.25, 0.25, 0.3731], ["S", "2c", 0.25, 0.25, 0.8774]], "relaxed_in": "r²SCAN", "starting_structure": "a calculated one from the Open Quantum Materials Database"}, "ground_state": {"method": "r²SCAN", "program": "dft", "energy_above_hull_meV_per_atom": 11, "magnetic_order": "none"}, "run_times": {"this_property": ["r²SCAN relaxation in a fixed cell for the elastic constants, 2 runs (8 atoms, 100 k-points, 3 steps): 7 to 9 s each on 16 vCPUs (AMD EPYC).", "r²SCAN relaxation in a fixed cell for the elastic constants, 2 runs (8 atoms, 100 k-points): 13 s (3 steps) and 15 s (4 steps) on 4 vCPUs (AMD EPYC).", "Together these used 6.1 vCPU-minutes."]}}